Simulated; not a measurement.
{"formula": "WSe2", "space_group": "P6_3/mmc", "property": "the band gap in the modified Becke–Johnson potential, a semilocal stand-in for a hybrid", "method": {"name": "the mBJ potential, starting from the crystal as relaxed in r²SCAN+rVV10", "program": "VASP 6.6.1", "run_in": "mBJ", "in_general": "Tran and Blaha's potential (2009) is made for gaps. It is self-consistent on the ground state's structure and magnetic order, without spin–orbit coupling. In our tests against measured gaps, it erred by 0.2 eV without bias for 29 common s–p semiconductors, where r²SCAN was 0.55 too low. mBJ averaged 0.7 too low for wide-gap insulators, 0.4 for empty d shells and 1.3 for copper(I). Open d shells can be far off. VASP gives the potential and its levels, and our own scripts find the band edges.", "caveats": ["The authors of mBJ fitted its two parameters to the measured band gaps of 23 solids, and this crystal may have been among them."]}, "structure": {"cell": {"a": 3.3, "c": 13.149}, "sites": [["W", "2c", "1/3", "2/3", 0.25], ["Se", "4f", "1/3", "2/3", 0.6233]], "relaxed_in": "r²SCAN+rVV10", "starting_structure": "a measured one from the Crystallography Open Database"}, "values": {"band_gap_in_mBJ_in_eV": 1.21, "excess_of_the_least_direct_gap_over_the_band_gap_in_mBJ_in_eV": 0.32}, "notes_on_the_results": {"notes": ["Band gap in mBJ, by VASP, on the structure that r²SCAN+rVV10 gave: 1.21 eV, indirect, from Γ to a point near k = (0.18, 0.18, 0). The least direct gap is 1.53 eV, at K. Here k is in the reciprocal axes of the conventional cell.", "The potential's strength c, which follows from the cell's mean of |∇ρ|/ρ, is 1.23. Becke and Johnson's own potential has c = 1.", "Band gap in r²SCAN+rVV10 itself, by our DFT code in the ground state: 1.12 eV, indirect, from Γ to a point near k = (0.18, 0.18, 0)."]}, "run_times": {"this_calculation": ["VASP, mBJ ground state and band-edge search (6 atoms, 98 k-points): 80 s on 16 vCPUs (Intel Xeon)."]}}